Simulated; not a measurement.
{"formula": "Tl3AsO4", "space_group": "P6_3", "property": "surface energy and band edges", "of": {"face": "(1 3 -4 0)", "termination": "half a plane of Tl2O2, with 2 Tl at 0.41 Å, AsO3 at 1.48 Å, half a plane of Tl2O2 at 2.10 Å and 2 Tl at 2.51 Å beneath it as cut"}, "method": {"name": "r²SCAN on a slab, with HSE06 for the band edges that are marked so", "program": "dft", "known_error": "In our tests on ten faces, ionisation energies were on average 0.4 eV off in HSE06 and 0.8 in r²SCAN, and up to 1.1 and 1.7 too low (MgO), and seven faces' affinities 0.3 and 0.4 eV off on average, and up to 0.9 and 1.2; the surface energy is untested."}, "notes": ["The cut isn't flat, but goes round some atoms.", "The cut breaks 4.9 Tl–O (2.55 Å) bonds per nm², for the two new faces together.", "The slab is bare and stoichiometric. A learned potential (PET-OMat) chose its cut and starting positions, from which r²SCAN relaxed it, with its middle held. A reconstruction may have been missed.", "The remaining notes are on the crystal's structure and ground state.", "The gap in r²SCAN is typically 20 to 30% too narrow, by our tests."], "structure": {"cell": {"a": 8.737, "c": 5.206}, "sites": [["Tl", "6c", 0.089, 0.3623, 0], ["As", "2b", "1/3", "2/3", 0.4849], ["O", "2b", "1/3", "2/3", 0.1552], ["O", "6c", 0.1249, 0.5253, 0.5853]], "relaxed_in": "r²SCAN", "starting_structure": "a calculated one from the Materials Project", "slab": {"atoms": 128, "thickness_A": 16.8, "surface_cell": {"a": 5.21, "b": 31.5, "gamma": 90.0}}}, "values": {"surface_energy_J_per_m2": 0.17, "ionisation_energy_eV": 5.54, "electron_affinity_eV": 2.66, "ionisation_energy_hse06_eV": 5.81, "electron_affinity_hse06_eV": 2.44, "gap_at_face_eV": 2.88, "tensile_surface_stress_averaged_over_directions_N_per_m": 0.1, "outer_atoms_move_out_from_slab_middle_A": {"O": -0.13, "Tl": -0.17}}, "ground_state": {"method": "r²SCAN", "program": "dft", "energy_above_hull_meV_per_atom": 0, "magnetic_order": "none"}, "notes_on_the_results": {"notes": ["The values leave out spin–orbit coupling, which takes the crystal's gap from 2.88 to 2.80 eV, and can move both band edges."]}, "run_times": {"this_property": ["The learned potential PET-OMat, first guess at the structure, which DFT may not use (16 atoms): 9 s on 4 vCPUs (AMD EPYC).", "The learned potential PET-OMat, screening and relaxations of candidate slabs, 4 runs: from 2.4 min (at most 128 atoms, 1 face) to 14 min (at most 128 atoms, 13 faces) on 16 vCPUs, summing to 24 min.", "r²SCAN relaxation in a fixed cell, 6 runs (cell with vacuum): from 29 s (48 atoms, 8 k-points, 5 steps) to 2.5 min (80 atoms, 4 k-points, 11 steps) on 16 vCPUs (AMD EPYC), summing to 7.8 min.", "r²SCAN single point, 7 runs (cell with vacuum): from 17 s (32 atoms, 12 k-points) to 85 s (128 atoms, 4 k-points) on 16 vCPUs (AMD EPYC), summing to 5.1 min.", "r²SCAN single point, 5 runs: from 12 s (16 atoms, 48 k-points) to 40 s (48 atoms, 3 k-points, cell with vacuum) on 4 vCPUs (AMD EPYC), summing to 2.0 min.", "r²SCAN single point with band energies, 3 runs (cell with vacuum): from 57 s (48 atoms, 12 k-points, bands at 22 k-points) to 4.7 min (128 atoms, 4 k-points, bands at 13 k-points) on 16 vCPUs (AMD EPYC), summing to 7.7 min.", "r²SCAN single point with band energies, 2 runs (16 atoms, bands at 1 k-point): 9 s (45 k-points) and 10 s (36 k-points) on 4 vCPUs (AMD EPYC).", "HSE06 single point with band energies (16 atoms, 45 k-points, bands at 2 k-points): 46 s on 16 vCPUs (AMD EPYC).", "HSE06 single point, 3 runs (cell with vacuum): from 56 s (32 atoms, 6 k-points) to 5.4 min (80 atoms, 3 k-points) on 16 vCPUs (AMD EPYC), summing to 7.6 min.", "Together these used 14 vCPU-hours.", "These runs were for 3 cuts of its faces together."]}}